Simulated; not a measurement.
{"formula": "SrRh4As3", "space_group": "P4/mmm", "property": "Bader charges", "method": {"name": "r²SCAN, with Bader's analysis of the density", "program": "our DFT code", "known_error": "In our tests on over 100 crystals, our DFT code's and VASP's mean charges of an element differed by 0.01 e in the median, and by about 0.3 e at most, in perchlorates, where our DFT code's match a calculation with all the electrons."}, "notes": ["Sites are numbered by element in the order of the structure's list, and are given only where an element's atoms differ by 0.05 e or more.", "A Bader charge is not an oxidation state: in a salt it's usually smaller, and in an alloy it also counts how the atoms share the space.", "Our own script averages the atoms' charges, and gives any maximum of the density on a bond between two like atoms of a non-metal or metalloid to those atoms.", "Electrons between the atoms, as in an electride, count as an atom's unless the density has a maximum there."], "values": {"mean_charges_e": {"Sr": 1.44, "Rh": -0.21, "As": -0.2}, "charges_of_unlike_sites_e": {"As1": 0.17, "As2": -0.39}, "mean_basin_volumes_Å3": {"Sr": 18.7, "Rh": 17.5, "As": 18.8}}, "structure": {"cell": {"a": 4.047, "c": 8.863}, "sites": [["Sr", "1a", 0, 0, 0], ["Rh", "4i", 0, 0.5, 0.3358], ["As", "1b", 0, 0, 0.5], ["As", "2h", 0.5, 0.5, 0.186]], "relaxed_in": "r²SCAN", "starting_structure": "a calculated one from the Alexandria database"}, "ground_state": {"method": "r²SCAN", "program": "our DFT code", "energy_above_hull_meV_per_atom": 0, "magnetic_order": "none"}, "run_times": {"this_property": ["Our DFT code, r²SCAN single point with Bader charges (8 atoms, 576 k-points): 22 s on 4 vCPUs (AMD EPYC)."]}}